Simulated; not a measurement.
{"material": "amorphous Hf₂P₂O₉ on GaSb", "family": "amorphous insulators on silicon, germanium and other cubic channels", "design": {"channel": "GaSb", "host": "Hf", "guest": "P", "share": 0.5, "nitrogen": 0}, "what": "one cell of amorphous Hf₂P₂O₉", "formula": "Hf16O72P16", "method": "Quenched from the melt with the learned potential PET-MAD, which also gave the vibrations, and relaxed with its cell in r²SCAN (our DFT code). The gap with vibrations is from one snapshot, so its difference from the gap at rest is noisy. A gap is at Γ. It passes over one filled level for every 20 anions, and up to as many empty ones that are spread over fewer than ten atoms. The optical permittivity is from r²SCAN in VASP.", "check_against_measurements": {"summary": "This method failed its check, against internal photoemission from one group on 12 channels and photoemission from seven groups on silicon. Between channels, a change in the insulator's conduction edge over the channel's valence edge was 0.68 eV off (root mean square), where 0.5 was allowed and predicting no change gives 0.70. A change of insulator was 0.69 eV off for electrons, against 0.64, and 0.87 for holes, against 0.92. Without silica, both were about twice as far off as predicting no change. Against internal photoemission, the conduction edges of insulators other than silica lay 0.5 eV too low on silicon, on average, and 0.5 eV too high on germanium. Barriers for holes were 0.7 eV too high on average, and Al₂O₃'s and HfO₂'s on silicon 0.9 to 2.3 eV too high. Nine of the alloy channels weren't compared, SiGe among them. The channel's gap, which the barrier for electrons subtracts, is unchecked, as are the density, the permittivity and the bonds.", "properties": {}}, "caveats": ["By our own rule, a cell is partly crystallised if its cations' strongest Bragg peak is over half a perfect crystal's. Glassy ones have 0.15 to 0.4 of it, and some lie between.", "The hybrid's gaps of these glasses can miss those of real films by about 2 eV either way. Silica's is 9.9 eV against a measured 8.9 (Afanas'ev and Stesmans, 2000)."], "quench_ps": 13.8, "partly_crystallised": false, "density_g_cm3": 4.939, "optical_permittivity_zz": 2.832, "gap_ev": {"r2scan": 5.051, "hse06": 6.263, "dielectric_dependent_pbe0": 8.085, "dielectric_dependent_pbe0_with_vibrations": 7.878}, "cations": {"Hf": {"anions_around": 6.188, "median_bond_angstrom": 2.076}, "P": {"anions_around": 4.0, "median_bond_angstrom": 1.528}}, "largest_force_left_ev_angstrom": 0.05, "structure_from_learned_potential": {"lattice_angstrom": [[11.478, 0.0, 0.0], [0.0, 11.478, 0.0], [0.0, 0.0, 11.478]], "sites_fractional": [["O", 0.2012, 0.3213, 0.2779], ["O", 0.5427, 0.6513, 0.411], ["P", 0.525, 0.7387, 0.5102], ["O", 0.7837, 0.6922, 0.7316], ["Hf", 0.8988, 0.3247, 0.7048], ["O", 0.1661, 0.9717, 0.3527], ["O", 0.5816, 0.4854, 0.2634], ["O", 0.7278, 0.1927, 0.1962], ["O", 0.9707, 0.7781, 0.4177], ["O", 0.3469, 0.1827, 0.1426], ["O", 0.7161, 0.9866, 0.2592], ["O", 0.8495, 0.4924, 0.7598], ["P", 0.9105, 0.2502, 0.0036], ["O", 0.3184, 0.0431, 0.5674], ["O", 0.2486, 0.6047, 0.9374], ["P", 0.0895, 0.0686, 0.3051], ["Hf", 0.815, 0.7405, 0.5412], ["O", 0.6318, 0.1399, 0.3881], ["P", 0.703, 0.7954, 0.0613], ["O", 0.6355, 0.7489, 0.582], ["P", 0.288, 0.6816, 0.2759], ["O", 0.3496, 0.7948, 0.2965], ["Hf", 0.9354, 0.0419, 0.8687], ["Hf", 0.2104, 0.4074, 0.6141], ["O", 0.5448, 0.3102, 0.8675], ["P", 0.6585, 0.1049, 0.2639], ["O", 0.2117, 0.449, 0.0876], ["O", 0.4439, 0.1982, 0.6581], ["O", 0.7873, 0.5822, 0.4558], ["O", 0.2458, 0.9825, 0.9683], ["O", 0.9864, 0.7607, 0.2121], ["O", 0.7693, 0.7034, 0.9765], ["O", 0.9229, 0.1163, 0.6764], ["Hf", 0.1937, 0.2671, 0.1005], ["O", 0.8058, 0.5141, 0.232], ["O", 0.2189, 0.5902, 0.5716], ["P", 0.2869, 0.6967, 0.6084], ["Hf", 0.656, 0.6153, 0.8452], ["O", 0.4819, 0.8584, 0.475], ["O", 0.0313, 0.2917, 0.0385], ["O", 0.1207, 0.1186, 0.1878], ["Hf", 0.8578, 0.8868, 0.283], ["Hf", 0.3881, 0.5809, 0.8303], ["O", 0.9011, 0.2444, 0.867], ["Hf", 0.8864, 0.4451, 0.3913], ["O", 0.8655, 0.3315, 0.5313], ["O", 0.0701, 0.6166, 0.0583], ["Hf", 0.6849, 0.6224, 0.3023], ["O", 0.7298, 0.0926, 0.5792], ["O", 0.0995, 0.0776, 0.8309], ["O", 0.1641, 0.7114, 0.3326], ["O", 0.7537, 0.7849, 0.3741], ["P", 0.5439, 0.3952, 0.9699], ["P", 0.822, 0.028, 0.6477], ["O", 0.9538, 0.6434, 0.6245], ["O", 0.8214, 0.3334, 0.0516], ["O", 0.6497, 0.4827, 0.963], ["O", 0.5148, 0.6904, 0.8809], ["O", 0.5604, 0.3307, 0.0842], ["P", 0.3242, 0.1404, 0.6589], ["O", 0.0532, 0.3848, 0.6951], ["O", 0.3113, 0.0772, 0.7801], ["O", 0.9756, 0.8865, 0.9343], ["P", 0.2223, 0.0795, 0.8895], ["Hf", 0.7004, 0.2593, 0.5065], ["O", 0.255, 0.8055, 0.5406], ["O", 0.432, 0.4674, 0.9656], ["O", 0.3471, 0.4397, 0.7262], ["O", 0.3748, 0.074, 0.3345], ["O", 0.7446, 0.3446, 0.3559], ["P", 0.4229, 0.16, 0.2462], ["O", 0.9636, 0.0236, 0.3076], ["Hf", 0.9493, 0.7404, 0.0069], ["Hf", 0.5264, 0.3539, 0.6958], ["O", 0.5362, 0.0961, 0.1988], ["Hf", 0.3242, 0.9337, 0.4305], ["O", 0.3371, 0.5714, 0.3249], ["Hf", 0.7045, 0.3711, 0.1839], ["O", 0.8239, 0.8435, 0.1131], ["O", 0.5602, 0.3739, 0.5116], ["O", 0.3254, 0.3875, 0.4866], ["P", 0.0965, 0.3071, 0.3559], ["O", 0.8554, 0.9155, 0.5793], ["O", 0.6325, 0.8823, 0.0027], ["P", 0.899, 0.6167, 0.7426], ["O", 0.0953, 0.1727, 0.3981], ["O", 0.8983, 0.1175, 0.0272], ["O", 0.2276, 0.2283, 0.6439], ["O", 0.2639, 0.6612, 0.1427], ["O", 0.6505, 0.7209, 0.1596], ["O", 0.6968, 0.3069, 0.6794], ["O", 0.9823, 0.327, 0.2901], ["Hf", 0.4486, 0.4303, 0.3844], ["O", 0.2345, 0.2041, 0.9417], ["O", 0.9676, 0.6536, 0.8495], ["P", 0.0294, 0.6999, 0.3258], ["O", 0.005, 0.5731, 0.337], ["O", 0.4257, 0.6739, 0.5815], ["O", 0.7924, 0.9877, 0.7737], ["O", 0.09, 0.384, 0.4632], ["O", 0.5555, 0.5217, 0.7414], ["O", 0.4566, 0.2763, 0.3022], ["P", 0.1957, 0.5748, 0.0532], ["O", 0.291, 0.7073, 0.7395]]}, "structure_after_r2scan": {"lattice_angstrom": [[11.709, 0.082, -0.02], [0.082, 11.121, 0.014], [-0.02, 0.014, 11.627]], "sites_fractional": [["O", 0.1963, 0.3239, 0.2725], ["O", 0.5406, 0.6382, 0.4175], ["P", 0.5211, 0.734, 0.5113], ["O", 0.7766, 0.693, 0.7335], ["Hf", 0.9106, 0.3216, 0.7016], ["O", 0.1649, 0.9615, 0.3507], ["O", 0.5846, 0.4854, 0.2627], ["O", 0.7211, 0.1909, 0.1965], ["O", 0.9712, 0.7801, 0.4145], ["O", 0.351, 0.1869, 0.1397], ["O", 0.7146, 0.9827, 0.2644], ["O", 0.8502, 0.4869, 0.7599], ["P", 0.9151, 0.2545, 0.0048], ["O", 0.3272, 0.0424, 0.5658], ["O", 0.2472, 0.6102, 0.9345], ["P", 0.0916, 0.0629, 0.3022], ["Hf", 0.8082, 0.738, 0.5442], ["O", 0.6303, 0.1417, 0.39], ["P", 0.7021, 0.8003, 0.0669], ["O", 0.6301, 0.7466, 0.5812], ["P", 0.283, 0.6834, 0.2702], ["O", 0.3428, 0.7994, 0.2911], ["Hf", 0.9393, 0.0427, 0.8694], ["Hf", 0.2161, 0.4077, 0.6103], ["O", 0.5488, 0.3109, 0.868], ["P", 0.6544, 0.1035, 0.2676], ["O", 0.2173, 0.4471, 0.0803], ["O", 0.4443, 0.1957, 0.6678], ["O", 0.7844, 0.579, 0.4584], ["O", 0.2476, 0.9621, 0.9599], ["O", 0.9875, 0.76, 0.211], ["O", 0.7634, 0.7055, 0.9802], ["O", 0.9258, 0.1175, 0.6772], ["Hf", 0.1944, 0.2628, 0.0985], ["O", 0.8039, 0.5197, 0.2331], ["O", 0.2167, 0.5943, 0.5717], ["P", 0.2856, 0.7012, 0.6079], ["Hf", 0.6481, 0.6275, 0.8483], ["O", 0.4791, 0.8549, 0.4677], ["O", 0.0323, 0.2967, 0.0421], ["O", 0.1254, 0.1115, 0.1859], ["Hf", 0.8596, 0.8862, 0.2851], ["Hf", 0.3862, 0.5861, 0.8306], ["O", 0.9094, 0.2496, 0.8693], ["Hf", 0.8857, 0.4423, 0.3915], ["O", 0.8655, 0.3329, 0.5332], ["O", 0.0705, 0.6138, 0.0532], ["Hf", 0.6837, 0.6243, 0.3059], ["O", 0.7362, 0.0918, 0.58], ["O", 0.1009, 0.0669, 0.8291], ["O", 0.1625, 0.7061, 0.3303], ["O", 0.7551, 0.7865, 0.3788], ["P", 0.5455, 0.3976, 0.9694], ["P", 0.8266, 0.0273, 0.6504], ["O", 0.9455, 0.645, 0.6296], ["O", 0.8238, 0.3367, 0.0526], ["O", 0.6463, 0.49, 0.9635], ["O", 0.5072, 0.7026, 0.879], ["O", 0.5647, 0.3314, 0.0822], ["P", 0.3282, 0.136, 0.6617], ["O", 0.0581, 0.3852, 0.6892], ["O", 0.3093, 0.0672, 0.7783], ["O", 0.9734, 0.8852, 0.9422], ["P", 0.2221, 0.0656, 0.8865], ["Hf", 0.7019, 0.2621, 0.5073], ["O", 0.255, 0.811, 0.5372], ["O", 0.4337, 0.4704, 0.9646], ["O", 0.3478, 0.445, 0.7235], ["O", 0.3685, 0.0802, 0.3319], ["O", 0.7476, 0.3437, 0.3551], ["P", 0.4224, 0.1642, 0.2451], ["O", 0.9662, 0.0242, 0.3029], ["Hf", 0.9431, 0.7362, 0.0112], ["Hf", 0.5306, 0.3539, 0.6973], ["O", 0.5338, 0.0921, 0.2055], ["Hf", 0.3236, 0.9357, 0.4263], ["O", 0.3375, 0.571, 0.3162], ["Hf", 0.7047, 0.3727, 0.1822], ["O", 0.8229, 0.8423, 0.1181], ["O", 0.5603, 0.3746, 0.5132], ["O", 0.33, 0.3914, 0.485], ["P", 0.0981, 0.3068, 0.3539], ["O", 0.8604, 0.9118, 0.5836], ["O", 0.6345, 0.8933, 0.0102], ["P", 0.8914, 0.6165, 0.7457], ["O", 0.1022, 0.1681, 0.3945], ["O", 0.9037, 0.1175, 0.0271], ["O", 0.2319, 0.2265, 0.6452], ["O", 0.2577, 0.6654, 0.1389], ["O", 0.6496, 0.7255, 0.1642], ["O", 0.6946, 0.3059, 0.6776], ["O", 0.9824, 0.3228, 0.2936], ["Hf", 0.4523, 0.4382, 0.3873], ["O", 0.2305, 0.1918, 0.943], ["O", 0.9561, 0.6541, 0.8524], ["P", 0.0299, 0.6994, 0.3247], ["O", 0.0031, 0.5698, 0.3372], ["O", 0.4222, 0.6728, 0.5821], ["O", 0.7986, 0.9879, 0.7751], ["O", 0.096, 0.3818, 0.462], ["O", 0.5538, 0.5262, 0.7464], ["O", 0.4571, 0.2827, 0.2992], ["P", 0.1958, 0.5768, 0.048], ["O", 0.29, 0.7154, 0.7365]]}, "run_times": ["r²SCAN and HSE06 on the channel's crystal in our DFT code (8 atoms): 64 s on 16 vCPUs (AMD EPYC).", "melt, quench and vibrations of the glass with PET-MAD, 6 runs (104 atoms): 1,494 to 1,848 s each on 4 vCPUs (AMD EPYC).", "r²SCAN relaxation of the glass in our DFT code, 6 runs (104 atoms): 165 to 645 s each on 16 vCPUs (AMD EPYC, Intel Xeon).", "levels of the glass in our DFT code, once with HSE06 and twice with dielectric-dependent PBE0, 6 runs (104 atoms): 415 to 674 s each on 16 vCPUs (AMD EPYC, Intel Xeon).", "melt and quench of the insulator on the channel with PET-MAD, 10 runs (256 atoms): 584 to 1,584 s each on 16 vCPUs (AMD EPYC, Intel Xeon).", "r²SCAN relaxation of the stack in our DFT code, 10 runs (256 atoms): 396 to 1,062 s each on 16 vCPUs (AMD EPYC, Intel Xeon)."]}